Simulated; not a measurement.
{"material": "amorphous Si₂₅Ge₂₃Te₅₂", "family": "selector and phase-change alloys", "design": {"base": "Te", "second": "Ge", "second_percent": 23, "third": "Si", "third_percent": 25, "fourth": null, "fourth_percent": 0}, "nominal_atomic_percent": {"Ge": 23.0, "Si": 25.0, "Te": 52.0}, "method": "One cell of this glass, which learned potentials quenched from the melt and DFT then relaxed. One cell's values scatter about the glass's. The melts were cooled under a load, which was chosen to bring six trial glasses near their measured densities. So fast a quench leaves more disorder than a real glass has, and the composition may really crystallise or unmix. VASP then calculated the cells in r²SCAN+rVV10 at one k-point, without spin. A cell counts as relaxed if no force is over 0.15 eV/Å. A learned potential proposes how the ions follow a strain or a field, and directions in which it slides are pinned. That can leave one cell's modulus a fifth too high. The moduli are Voigt's averages, an upper bound. Neighbours are counted within 0.4 Å of the sum of their covalent radii but not across four-membered rings, and their means are over the atoms. The mean bond length averages each kind of bond's median. The formation energy is from the elements' crystals and molecules, whose runs had their own cutoff and k-meshes, with no correction. The electrons' responses are plain r²SCAN's. The spectrum is of independent electrons on a finer mesh, with the empty bands raised by HSE06's shift. Tauc's line is fitted where α is 100,000 to 400,000 per cm. The index is at 1550 nm, from that spectrum alone. The index leaves out the defects' absorption, below the Tauc gap or under 0.25 eV in r²SCAN. A nearly gapless cell's index can be a fifth from the others'.", "check_against_measurements": {"summary": "Against measurements on chalcogenide films and glasses, this method's mean error, and its root-mean-square error in a change, were: density 3% low and 4% (32 cases, and 1 with no value); Young's modulus 14% low and 20% (32 cases); index 7% high and 11% (18 cases); dielectric constant κ 4% high and 24% (8 cases, and 2 with no value); Tauc gap 22% low and 29% (27 cases). Over amorphous materials of all sorts, they were 1% high and 2% for 50 bond lengths, and 1% high and 13% for 53 coordination numbers. Between like materials the Tauc gap did no better than predicting no change. There were too few cases to judge dielectric constant κ. No formation energy or thermal conductivity was compared.", "properties": {"density": {"bar": "met", "least_change_taken_as_resolved": "10%"}, "Young's modulus": {"bar": "missed, with an error in a change of 20%, against a bar of 13% and 44% for predicting no change", "least_change_taken_as_resolved": "22%"}, "refractive index": {"bar": "missed, with an error in a change of 11%, against a bar of 3.5% and 22% for predicting no change", "least_change_taken_as_resolved": "13%"}, "mean bond length": {"bar": "missed, with an error in a change of 2.7% among films, against a bar of 2% and 22% for predicting no change", "least_change_taken_as_resolved": "4%"}, "mean coordination number": {"bar": "missed, with an error in a change of 13% (15% among films), against a bar of 10% and 69% for predicting no change", "least_change_taken_as_resolved": "17%"}}, "failed": {"Tauc gap, between like materials": "an error in a change of 29%, against a bar of 9% and 24% for predicting no change"}}, "doubts": ["Its gap in r²SCAN is under 0.25 eV on the spectrum's finer mesh, and defect levels often inflate such a cell's ε∞, which here is 11.8."], "atoms_in_the_cell": {"Ge": 23, "Si": 25, "Te": 52}, "density_g_per_cm3": 4.602, "youngs_modulus_gpa": 27.377, "mean_coordination": 2.94, "mean_bond_length_angstrom": 2.541, "formation_energy_ev_per_atom": 0.058, "static_dielectric_constant": 15.797, "refractive_index": 3.742, "tauc_gap_ev": 0.898, "bulk_modulus_gpa": 20.455, "shear_modulus_gpa": 10.72, "electronic_dielectric_constant": 11.804, "hse06_gap_between_levels_at_gamma_ev": 0.505, "failures": [], "structure_from_the_learned_potential": {"cubic_cell_side_angstrom": 14.804, "positions_angstrom": {"Ge": [[1.696, 14.372, 3.132], [2.781, 3.503, 2.126], [9.291, 5.446, 1.114], [2.775, 0.93, 4.928], [11.336, 3.503, 12.157], [6.233, 12.102, 2.435], [9.254, 6.75, 8.462], [14.411, 13.997, 4.547], [13.757, 11.623, 5.105], [9.343, 14.239, 13.055], [5.446, 5.599, 14.45], [0.783, 3.062, 12.407], [10.82, 12.961, 11.327], [0.972, 1.804, 2.179], [9.599, 2.918, 0.994], [11.682, 11.854, 3.839], [14.452, 5.46, 3.046], [3.067, 10.894, 11.294], [3.771, 7.459, 7.125], [3.698, 9.664, 2.006], [4.569, 13.964, 9.167], [1.533, 14.606, 11.24], [13.484, 1.952, 1.157]], "Si": [[10.693, 5.508, 3.084], [1.759, 4.189, 5.773], [9.297, 10.568, 9.166], [1.568, 1.095, 7.022], [7.217, 9.326, 6.327], [1.925, 9.748, 0.256], [12.607, 6.9, 3.532], [6.24, 1.661, 6.707], [4.467, 10.252, 9.402], [8.499, 6.598, 12.359], [10.834, 11.695, 7.675], [9.489, 3.078, 8.327], [6.157, 11.426, 6.098], [7.92, 8.753, 8.484], [3.42, 3.201, 4.452], [0.569, 6.143, 14.759], [14.745, 8.399, 0.388], [5.984, 8.451, 9.854], [6.953, 14.688, 0.358], [14.371, 11.34, 12.84], [10.7, 5.983, 6.674], [13.423, 8.834, 2.37], [1.76, 5.662, 1.882], [9.944, 11.571, 5.467], [5.689, 11.977, 8.397]], "Te": [[5.766, 1.479, 9.219], [13.539, 2.491, 10.929], [9.764, 1.962, 10.566], [4.991, 14.572, 5.603], [6.926, 5.8, 1.929], [4.229, 11.304, 4.26], [8.776, 1.501, 6.464], [7.94, 13.056, 5.268], [5.996, 9.879, 0.919], [13.226, 10.818, 7.544], [8.96, 5.646, 4.908], [5.74, 7.524, 5.411], [1.442, 5.619, 12.5], [3.664, 7.069, 2.613], [13.329, 4.741, 0.661], [6.893, 8.57, 12.21], [11.175, 3.009, 3.164], [4.706, 13.95, 1.137], [4.306, 3.134, 0.099], [7.626, 12.292, 9.963], [10.985, 1.386, 14.083], [2.046, 13.887, 8.468], [13.929, 0.557, 6.757], [2.762, 9.793, 7.621], [5.602, 3.824, 5.535], [10.483, 6.607, 10.743], [2.885, 2.148, 11.22], [11.589, 10.425, 1.683], [4.53, 6.418, 9.398], [13.301, 9.08, 13.247], [0.601, 11.128, 10.534], [7.318, 4.437, 12.748], [10.956, 13.948, 8.869], [11.75, 3.938, 7.652], [1.105, 12.106, 14.695], [14.388, 3.429, 4.672], [3.188, 8.926, 13.013], [9.244, 9.232, 4.845], [8.738, 12.851, 0.416], [1.909, 3.305, 8.126], [12.162, 14.322, 3.17], [10.651, 10.344, 11.278], [7.043, 0.613, 12.749], [3.99, 13.362, 11.813], [10.067, 7.233, 14.245], [12.636, 7.451, 5.996], [0.742, 1.164, 14.282], [1.515, 6.651, 6.13], [0.398, 9.82, 3.905], [12.929, 13.415, 12.796], [7.607, 4.755, 8.48], [7.5, 1.751, 1.975]]}}, "structure_relaxed_by_dft": {"cubic_cell_side_angstrom": 14.813, "positions_angstrom": {"Ge": [[1.716, 14.436, 3.153], [2.748, 3.49, 2.165], [9.265, 5.44, 1.162], [2.764, 0.936, 4.98], [11.373, 3.419, 12.145], [6.195, 11.996, 2.402], [9.307, 6.829, 8.51], [14.447, 14.027, 4.502], [13.742, 11.655, 5.012], [9.278, 14.315, 13.016], [5.421, 5.63, 14.572], [0.711, 2.945, 12.359], [10.847, 12.948, 11.399], [0.835, 1.891, 2.443], [9.597, 2.893, 1.035], [11.66, 11.921, 3.771], [14.465, 5.461, 3.022], [3.116, 10.855, 11.325], [3.842, 7.474, 7.068], [3.686, 9.59, 1.913], [4.483, 13.936, 9.212], [1.562, 14.543, 11.402], [13.576, 1.886, 1.04]], "Si": [[10.707, 5.518, 3.123], [1.8, 4.208, 5.794], [9.286, 10.671, 9.114], [1.534, 1.077, 7.068], [7.252, 9.359, 6.3], [1.911, 9.668, 0.202], [12.629, 6.903, 3.53], [6.247, 1.665, 6.787], [4.536, 10.267, 9.436], [8.471, 6.673, 12.405], [10.871, 11.708, 7.652], [9.504, 3.089, 8.373], [6.151, 11.444, 6.102], [7.948, 8.819, 8.457], [3.447, 3.202, 4.484], [0.538, 6.085, 14.74], [14.734, 8.346, 0.365], [6.038, 8.476, 9.819], [6.952, 14.715, 0.434], [14.397, 11.309, 12.818], [10.737, 6.034, 6.718], [13.432, 8.805, 2.352], [1.76, 5.656, 1.858], [9.929, 11.665, 5.444], [5.693, 12.014, 8.389]], "Te": [[5.73, 1.44, 9.268], [13.489, 2.238, 10.925], [9.703, 1.927, 10.594], [4.994, 14.587, 5.663], [6.914, 5.75, 2.057], [4.239, 11.319, 4.23], [8.78, 1.471, 6.53], [7.875, 13.08, 5.113], [5.925, 9.875, 0.753], [13.27, 10.886, 7.465], [8.987, 5.679, 4.962], [5.775, 7.58, 5.302], [1.18, 5.545, 12.394], [3.632, 7.056, 2.669], [13.334, 4.69, 0.682], [6.852, 8.648, 12.197], [11.208, 3.031, 3.19], [4.719, 13.999, 1.286], [4.281, 3.133, 0.123], [7.818, 12.722, 9.514], [10.962, 1.357, 14.116], [1.954, 13.859, 8.504], [13.897, 0.564, 6.7], [2.893, 9.842, 7.581], [5.626, 3.821, 5.576], [10.488, 6.634, 10.824], [2.855, 2.085, 11.207], [11.571, 10.385, 1.68], [4.586, 6.437, 9.349], [13.319, 9.046, 13.223], [0.648, 11.076, 10.518], [7.31, 4.497, 12.83], [11.255, 13.899, 8.963], [11.773, 3.973, 7.699], [1.164, 12.042, 14.658], [14.439, 3.415, 4.653], [3.11, 8.788, 12.956], [9.26, 9.324, 4.779], [8.697, 12.84, 0.328], [1.849, 3.328, 8.147], [12.27, 14.341, 3.007], [10.538, 10.353, 11.284], [6.948, 0.733, 12.86], [4.073, 13.299, 11.886], [9.912, 7.362, 14.371], [12.7, 7.444, 5.991], [0.924, 1.224, 14.307], [1.534, 6.672, 6.185], [0.403, 9.851, 3.844], [12.926, 13.357, 12.942], [7.658, 4.824, 8.508], [7.576, 1.676, 2.118]]}}, "run_times": ["melt and quench on a learned NEP in LAMMPS, and an anneal on PET-MAD-S 1.6, 6 runs (100 atoms): 1,229 to 1,580 s each on 4 vCPUs (AMD EPYC).", "r²SCAN+rVV10 relaxation in VASP, 6 runs (100 atoms): 597 to 1,730 s each on 16 vCPUs (AMD EPYC).", "r²SCAN response to a field in VASP, 3 runs (100 atoms): 1,087 to 6,137 s each on 16 vCPUs (AMD EPYC, Intel Xeon).", "r²SCAN+rVV10 force constants in VASP, 3 runs (100 atoms): 604 to 1,186 s each on 16 vCPUs (AMD EPYC).", "r²SCAN+rVV10 elastic constants in VASP, 6 runs (100 atoms): 767 to 1,756 s each on 16 vCPUs (AMD EPYC, Intel Xeon).", "HSE06 levels in VASP, 4 runs (100 atoms): 194 to 283 s each on 16 vCPUs (AMD EPYC).", "r²SCAN optical spectrum in VASP, 4 runs (100 atoms): 421 to 992 s each on 16 vCPUs (AMD EPYC, Intel Xeon).", "r²SCAN response to a field in VASP, with no result: 125 s on 16 vCPUs (AMD EPYC)."]}